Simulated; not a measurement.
{"formula": "Ga3AlAs4", "space_group": "P-43m", "property": "a dopant's or impurity's charge states, levels and formation energy", "of": {"defect": "interstitial O"}, "series": ["Guests between the atoms in Ga3AlAs4 (P-43m)", "O between the atoms in different crystals"], "results": {"r²SCAN": {"method": {"name": "r²SCAN supercell at one k-point, searched from several starting structures in PBEsol, corrected for its size, and set against HSE06's band edges, with the energies of the states that are stable or nearly so from a larger supercell of 96 atoms at four k-points", "program": "VASP 6.6.1 for the supercells and the alignment of the band edges, and our DFT code for the host's permittivities, gap in HSE06 and competing phases, with our own scripts for the search, the relaxations and the size correction", "known_error": "As it's run here, against 10 measured levels of interstitials (all in Si or Ge), this method was 0.08 eV off on average, or 7% of the gap (18% at worst), where guessing mid-gap is 27% off. Any that it didn't find in the gap (2) count as at its edge. That passed our mark. The tests of the method as it's run here weren't blind: the calculation, and our rules for which values count, were refined after results on those cases had been seen, though nothing was fitted to them. Formation energies were checked only for 8 interstitial 3d metals in Si, and were 0.43 eV (16%) from measured ones on average, and mostly too low.", "formation_energies": "They are VASP's, all raised by 0.10 eV, which is our DFT code's difference from it on single points at a charge of 0, each with its own elements. That is because VASP's PAW files here are lighter."}, "values": {"host_band_gap_in_HSE06_eV": 1.67, "stable_charges": [0, -2], "transition_levels": [{"charges": "0/-2", "above_valence_band_eV": 1.35, "below_conduction_band_eV": 0.32}], "formation_energy_with_fermi_level_at_valence_band_top_eV": {"0": 3.12, "-2": 5.82}, "formation_energy_with_fermi_level_in_mid_gap_eV": 3.12, "growth_for_these_energies": {"favours_the_defect": "most", "chemical_potentials_from_elements_at_0_K_eV": {"O": -4.68}, "in_equilibrium_with": ["elemental As", "solid AlAs from the Materials Project", "solid Al₂O₃ from the Materials Project"]}}, "bader_charges": {"method": "Bader's partition of r²SCAN's density in our DFT code, on VASP's structures and spins, in units of e. They are usually much smaller than formal charges.", "by_the_cell's_charge": {"0": {"guest": -1.44, "nearest_neighbours": [{"element": "Al", "count": 1, "mean_charge": 2.26, "in_the_perfect_crystal": 2.1}, {"element": "As", "count": 1, "mean_charge": 0.11, "in_the_perfect_crystal": -1.1}]}, "−2": {"guest": -1.49, "nearest_neighbours": [{"element": "Ga", "count": 3, "mean_charge": 0.95, "in_the_perfect_crystal": 0.77}, {"element": "Al", "count": 1, "mean_charge": 2.22, "in_the_perfect_crystal": 2.1}]}}}, "second_code": {"method": "Our DFT code repeated the stable states in r²SCAN as single points on VASP's structures and spins, with its own PAW files and its own energies of the elements. It then searched each for a lower electronic state, with the spin free and the atoms held. The structures, the band edges, any change in a larger supercell and any hydrogen-like estimate are taken from the first calculation, so those aren't checked.", "levels_above_valence_band": {"(0/−2)": {"VASP_eV": 1.35, "dft_eV": 1.35, "difference_as_percent_of_the_gap": 0.1}}, "formation_energy_from_the_elements_in_mid_gap": {"VASP_eV": -1.66, "dft_eV": -1.56, "difference_as_percent": 5.9}, "search_by_charge": {"0": "It found no state more than 0.05 eV lower.", "−2": "It found no state more than 0.05 eV lower."}}}, "HSE06": {"method": {"name": "HSE06 supercell at one k-point, with the atoms relaxed from where r²SCAN left them after a search in PBEsol, and corrected for its size, with r²SCAN's changes of energy in a larger supercell of 96 atoms at four k-points", "program": "Our DFT code, after the semilocal runs in VASP 6.6.1, with our own scripts for the search, the relaxations and the size correction", "known_error": "As it's run here, against 9 measured levels of interstitials (all in Si or Ge), this method was 0.13 eV off on average, or 12% of the gap (28% at worst), where guessing mid-gap is 26% off. Any that it didn't find in the gap (2) count as at its edge. That missed our pass mark, since it lacked over a fifth of the levels. It gave no value for 1 more. The tests of the method as it's run here weren't blind: the calculation, and our rules for which values count, were refined after results on those cases had been seen, though nothing was fitted to them."}, "values": {"host_band_gap_eV": 1.67, "stable_charges": [0, -2], "transition_levels": [{"charges": "0/-2", "above_valence_band_eV": 1.44, "below_conduction_band_eV": 0.23}]}}, "DD-RSH-CAM": {"method": {"name": "DD-RSH-CAM supercell at one k-point, with the atoms relaxed from where r²SCAN left them after a search in PBEsol, and corrected for its size, with r²SCAN's changes of energy in a larger supercell of 96 atoms at four k-points", "program": "Our DFT code, after the semilocal runs in VASP 6.6.1, with our own scripts for the search, the relaxations and the size correction", "known_error": "As it's run here, against 9 measured levels of interstitials (all in Si or Ge), this method was 0.23 eV off on average, or 20% of the gap (54% at worst), and mostly too high, where guessing mid-gap is 26% off. Any that it didn't find in the gap (2) count as at its edge. That missed our pass mark, since it lacked over a fifth of the levels. It gave no value for 1 more. The tests of the method as it's run here weren't blind: the calculation, and our rules for which values count, were refined after results on those cases had been seen, though nothing was fitted to them."}, "values": {"host_band_gap_eV": 1.89, "stable_charges": [0, -2], "transition_levels": [{"charges": "0/-2", "above_valence_band_eV": 1.45, "below_conduction_band_eV": 0.44}]}}}, "agreement": "The functionals r²SCAN, HSE06 and DD-RSH-CAM agree that this defect can turn negative (an acceptor level), and that it is stable at a charge of 0 and −2. A level counts here however deep it is, and needn't dope the crystal. The one level that can be compared is (0/−2): r²SCAN, HSE06 and DD-RSH-CAM put it 81%, 86% and 77% of the way up their gaps, and differ by 9% of the gap. These results aren't independent: the hybrids start from r²SCAN's structures and spins, or from each other's, and try no other charge, and r²SCAN takes HSE06's band edges.", "formation_energy_from_the_elements_in_mid_gap": {"about": "The guest comes from its element at 0 K, and any atom that it replaces returns to its own, so no compound limits their chemical potentials. The Fermi level is in the middle of HSE06's gap, and each method has its own lowest charge there. The elements have r²SCAN's structures and magnetic orders in each method, but for weak moments and moves worth under 0.05 eV, and any change that r²SCAN found in a larger supercell is added in each. Unless it's noted otherwise, the r²SCAN and rev-vdW-DF2 values are VASP's, shifted by our DFT code's difference from it on single points in r²SCAN. The HSE06 value comes from the same code and supercells as its levels, with no dispersion forces. The rev-vdW-DF2 value comes from single points in VASP on r²SCAN's structures and spins, at each charge within 0.5 eV of the lowest in r²SCAN. HSE06's and rev-vdW-DF2's formation energies haven't been checked against measurements.", "r²SCAN": {"program": "VASP, shifted towards our DFT code", "charge": 0, "energy_eV": -1.56}, "HSE06": {"program": "our DFT code", "charge": 0, "energy_eV": -1.39, "by_charge_with_fermi_level_at_valence_band_top_eV": {"0": -1.39, "−2": 1.5}}, "rev-vdW-DF2": {"program": "VASP, shifted towards our DFT code", "charge": 0, "energy_eV": -1.55}, "agreement": {"on_the_sign": "they agree", "spread_eV": 0.17, "spread_as_percent_of_the_mean_size": 11}}, "explaining_quantities": {"about": "These are for the first supercell, and the charges that came out stable, except those whose energy is only an estimate. Each functional relaxes from the last one's structure, and stops once it's predicted to gain under 8 meV more (16 in r²SCAN, after its first step), so distances may be a few hundredths of an Å off its own minimum, or still the last one's. One k-point can split bonds that should be equal, by as much as 6% for a soft centre in a narrow gap, and so a splitting of that size doesn't show a real distortion. A guest's move off its site may be false too. Orbitals are Kohn–Sham ones at the supercell's one k-point, which misses the band edges, and count from that functional's own valence-band top with no correction for the cell's charge, so they aren't transition levels. The nearest atoms needn't all be bonded.", "host_band_edges_on_r²SCAN's_structure_with_the_mean_potentials_aligned": {"r²SCAN": {"valence_band_top_eV": 0.0, "conduction_band_bottom_eV": 1.28}, "HSE06": {"valence_band_top_eV": -0.18, "conduction_band_bottom_eV": 1.49}}, "host_static_permittivity_in_r²SCAN_principal_values": [12.6, 12.6, 12.6], "r²SCAN": {"moments_and_shares": "within VASP's atomic spheres", "by_charge": {"0": {"no_atom_moved_in_this_functional": true, "nearest_atoms_Å": {"Al": [1.72], "As": [1.78, 2.92], "Ga": [3.03]}, "largest_move_of_a_host_atom_Å": 0.53, "the_cell's_moment_μB": 0, "highest_filled_orbital": {"eV": -0.59, "percent_on_the_guest": 11}, "lowest_empty_orbital": {"eV": 1.91, "percent_on_the_guest": 1}}, "-2": {"nearest_atoms_Å": {"Al": [1.84], "Ga": [2.12, 2.13, 2.14]}, "largest_move_of_a_host_atom_Å": 0.5, "the_cell's_moment_μB": 0, "highest_filled_orbital": {"eV": -0.28, "percent_on_the_guest": 12}, "lowest_empty_orbital": {"eV": 1.96, "percent_on_the_guest": 0}}}}, "HSE06": {"moments_and_shares": "Hirshfeld's and Voronoi's, in our DFT code", "by_charge": {"0": {"nearest_atoms_Å": {"Al": [1.7], "As": [1.74, 2.93], "Ga": [3.04]}, "largest_move_of_a_host_atom_Å": 0.51, "the_cell's_moment_μB": 0, "highest_filled_orbital": {"eV": -0.66, "percent_on_the_guest": 6}, "lowest_empty_orbital": {"eV": 2.27, "percent_on_the_guest": 1}}, "-2": {"nearest_atoms_Å": {"Al": [1.84], "Ga": [2.12, 2.13, 2.14]}, "largest_move_of_a_host_atom_Å": 0.52, "the_cell's_moment_μB": 0, "highest_filled_orbital": {"eV": -0.36, "percent_on_the_guest": 6}, "lowest_empty_orbital": {"eV": 2.3, "percent_on_the_guest": 1}}}}, "DD-RSH-CAM": {"moments_and_shares": "Hirshfeld's and Voronoi's, in our DFT code", "by_charge": {"0": {"nearest_atoms_Å": {"Al": [1.68], "As": [1.72, 2.93], "Ga": [3.04]}, "largest_move_of_a_host_atom_Å": 0.49, "the_cell's_moment_μB": 0, "highest_filled_orbital": {"eV": -0.66, "percent_on_the_guest": 4}, "lowest_empty_orbital": {"eV": 2.31, "percent_on_the_guest": 1}}, "-2": {"nearest_atoms_Å": {"Al": [1.83], "Ga": [2.11, 2.12, 2.13]}, "largest_move_of_a_host_atom_Å": 0.53, "the_cell's_moment_μB": 0, "highest_filled_orbital": {"eV": -0.37, "percent_on_the_guest": 4}, "lowest_empty_orbital": {"eV": 2.34, "percent_on_the_guest": 1}}}}}, "structure": {"host": {"relaxed_in": "r²SCAN", "relaxed_by": "our DFT code", "cell": {"a": 5.671}, "sites": [["Ga", "3c", 0, 0.5, 0.5], ["Al", "1a", 0, 0, 0], ["As", "4e", 0.2498, 0.2498, 0.2498]], "starting_structure": "an ordered model of a disordered alloy, made by putting other elements into a structure from the Materials Project or the Crystallography Open Database and relaxing it with the learned potential PET-OMat"}, "defect_in_r²SCAN": {"supercell_vectors_Å": [[-5.671, -5.671, 5.671], [-5.671, 5.671, 5.671], [-5.671, 0.0, -11.342]], "the_16_nearest_atoms_from_the_guest_by_charge_Å": {"0": [["Al", -1.39, -0.7, -0.72], ["As", 0.49, 1.23, 1.19], ["As", 0.11, -2.04, -2.08], ["Ga", 1.71, -0.45, 2.46], ["Ga", 1.71, 2.51, -0.49], ["As", -2.73, -1.94, 0.9], ["As", -2.71, 0.94, -1.96], ["As", 2.96, -1.87, 0.89], ["Ga", -1.33, 2.41, 2.37], ["As", 2.98, 0.95, -1.9], ["Ga", 1.52, -3.3, -0.53], ["Ga", 1.55, -0.49, -3.31], ["As", 0.15, -1.88, 3.72], ["As", 0.15, 3.78, -1.91], ["Ga", -1.29, -3.32, 2.32], ["Ga", -1.25, 2.35, -3.34]], "-2": [["Al", 1.07, -1.06, -1.06], ["Ga", -1.25, 1.26, -1.16], ["Ga", 1.17, 1.26, 1.26], ["Ga", -1.27, -1.17, 1.26], ["As", -0.06, -2.94, 0.06], ["As", -0.05, 0.07, -2.94], ["As", 2.94, 0.07, 0.07], ["As", -0.09, 0.09, 3.01], ["As", -3.01, 0.09, 0.08], ["As", -0.07, 3.02, 0.08], ["As", 2.65, -2.65, -2.65], ["Ga", 4.22, 1.53, -1.39], ["Ga", 1.4, 1.53, -4.22], ["Ga", -1.48, -1.36, -4.26], ["Ga", -1.49, -4.26, -1.37], ["Ga", 1.37, -4.26, 1.49]]}}}, "notes": {"on all the methods": ["Charges from +2 to −2 were calculated, in a supercell of 48 atoms whose images lie 9.8 Å apart. There, at one mean-value k-point, away from Γ, VASP relaxed 104 defect structures with PBEsol, and then, with r²SCAN, the best at each charge that the defect held. A relaxation stops, often at its first step in the second functional, once it is predicted to gain under 4 meV more in the first or 8 meV in the second (16 after its first step), and that gain is counted. One that runs out of steps may have up to 50 meV left. The size correction (after Kumagai and Oba) uses a static permittivity of 12.6. Of the structures in PBEsol, 72 began from random places, at charges of +1, 0 and −2, and nine of these came to no usable end. An earlier best structure at each such charge was also relaxed further in PBEsol, towards a tolerance of 0.2 meV. Where PBEsol left other forms near the best there, the lowest few were relaxed in r²SCAN too. Last, four in PBEsol began from the best structure of a nearby charge. That stage found no clearly lower state that is counted. Since the first supercell's size can decide between close structures, four more of them, at charges of 0 and −2, were relaxed in r²SCAN in a larger one too. No clearly lower state came of that.", "Only its likeliest places and some random ones were calculated, so a lower one may have been missed.", "A guest that takes a host atom's site, and leaves that atom between the others, can count as this defect too, but the search often misses such forms. The values aren't compared with those of the two as separate defects, which may cost less.", "Only the nearest neighbours are listed, so longer bonds may be left out.", "Every value leaves out spin–orbit coupling, which in r²SCAN narrows the host's gap by 0.10 eV (8%).", "The host was relaxed with its symmetry kept. On a coarser k-mesh that both codes took, VASP's gap with the supercell's PAW files differs from our DFT code's in HSE06 by −0.017 eV (−1.0%), and in DD-RSH-CAM by −0.084 eV (−4.5%). The conduction-band bottom is set by our DFT code's gap, so depths below it from VASP's cells would change by as much against VASP's own.", "DD-RSH-CAM's share of exact exchange comes from the electronic permittivity in r²SCAN, and wasn't made self-consistent. Fitted to the screening in the random-phase approximation on r²SCAN's bands, its inverse range is 1.20 Å⁻¹.", "The search can still miss a lower structure. In 91 settled defects of a random sample, twelve further random starting structures at each charge that they held lowered the least energy at some Fermi level by over 0.1 eV in 11, in r²SCAN's first supercell. The median of those falls was 0.4 eV (17% of the gap), and the largest 1.9 eV. Counting unstable charges too, 27 of 424 states fell by over 0.1 eV. This record's search had one more round than was tested there, and how often that still misses a structure wasn't measured.", "To scale any error here, 0.1 eV is 6% of this crystal's gap in HSE06. The tests and other runs of ours that the methods' notes cite mostly used earlier builds of the programs."], "on r²SCAN": ["Aligned by the mean electrostatic potential, HSE06's valence-band top lies 0.18 eV below r²SCAN's, and its conduction-band bottom 0.21 eV above r²SCAN's, whose gap is 1.28 eV with the supercell's settings. Unless it is said below, a deep level stays put while those edges move, so its depth changes by that edge's shift.", "With r²SCAN, VASP also relaxed the states that are stable or nearly so in a larger supercell, of 96 atoms whose images lie 13.9 Å apart, and corrected them likewise. That changed their energies by −0.02 eV at 0 and +0.03 eV at −2. In that cell they and the perfect crystal were last relaxed with four k-points in place of one, which by itself changed their energies by up to 0.09 eV. The results include those changes, while the structures are the first cell's. Any other charge takes the change of the nearest one that was repeated. Counting from the valence-band top, the first cell alone gave (0/−2) at 1.33 eV.", "The level (0/−2) takes more than one electron at once (negative U), and there the charge −1 lies 1.13 eV higher with its hole self-trapped (and its self-interaction taken out).", "At a charge of −2, it has 1 Al at 1.84 Å and 3 Ga at 2.13 Å. At a charge of 0, it has 1 Al at 1.72 Å and 1 As at 1.78 Å.", "These energies put the crystal 3 meV per atom above its competing phases of other formulas, which is within the functional's error, so it is taken as level with them, which narrows the chemical potentials' range or fixes them. From its element at 0 K, whatever else that would form, it costs 4.68 eV less.", "These further numbers aren't settled. The distortion that traps the hole costs 1.15 eV, so that its light would peak at 0.30 eV.", "With the Fermi level at the valence-band top, the formation energy is 5.60 eV at a charge of −1. By these runs that charge is never stable.", "O₂ is taken as no richer than at 1000 K and 1 bar, and all else is at 0 K.", "The chemical potentials rest on energies at 0 K in r²SCAN, by our DFT code, of the elements, the host and any competing phases, each relaxed within its symmetry and searched for lower magnetic states in small cells. Those phases were picked from lists of known and predicted crystals by earlier calculations and learned potentials' estimates, so one may have been missed. Unmeasured cells that seem to be only the host with a little of the guest weren't counted."], "on HSE06": ["Our DFT code then relaxed the perfect cell and five of the defect's structures in HSE06, on the same lattice. The perfect cell's atoms hardly moved. The valence-band top and the gap of 1.67 eV are HSE06's by our DFT code for the crystal's own cell, whose atoms were relaxed likewise, but on a k-mesh and with its symmetry kept. That hardly changed the gap.", "At each structure's end our DFT code searched for a lower electronic state, with the net spin free. The atoms were held in that search, so it can miss a state that is lower only once they have moved. For the states that count it found none more than 0.03 eV lower.", "With r²SCAN, VASP also relaxed the states that are stable or nearly so in a larger supercell, of 96 atoms whose images lie 13.9 Å apart, and corrected them likewise. That changed their energies by −0.02 eV at 0 and +0.03 eV at −2. In that cell they and the perfect crystal were last relaxed with four k-points in place of one, which by itself changed their energies by up to 0.09 eV. HSE06 wasn't run in that cell, and its energies at those charges are given the same changes. Any other charge takes the change of the nearest one that was repeated.", "As the Fermi level rises through the gap, the defect's charge goes from 0 to −2. (0/−2) lies 1.44 eV above the valence-band top and 0.23 eV below the conduction-band bottom. It takes more than one electron at once (negative U), and there the charge −1 lies 1.19 eV higher. No positive state was found to be stable in the gap.", "Counting from the valence-band top, the study from r²SCAN's energies, in the same gap, has (0/−2) at 1.35 eV.", "At a charge of −2, it has 1 Al at 1.84 Å and 3 Ga at 2.13 Å. At a charge of 0, it has 1 Al at 1.70 Å and 1 As at 1.74 Å.", "The defect's own relaxation in HSE06 gained 0.02 eV at +2, 0.04 eV at +1, 0.03 eV at 0, 0.05 eV at −1 and 0.01 eV at −2.", "That near the conduction-band bottom, and at so high a charge, (0/−2) may not lie in the gap at all, given the error of the correction for the cell's size."], "on DD-RSH-CAM": ["Our DFT code then relaxed the perfect cell and five of the defect's structures in DD-RSH-CAM, on the same lattice. The perfect cell's atoms moved by up to 0.01 Å, which gained 0.01 eV, and the defect's structures were given the same moves beforehand. The valence-band top and the gap of 1.89 eV are DD-RSH-CAM's by our DFT code for the crystal's own cell, whose atoms were relaxed likewise, but on a k-mesh and with its symmetry kept. That widened the gap by 0.01 eV. DD-RSH-CAM's share of exact exchange falls from 100% at short range to 9% at long range, which is the inverse of the crystal's electronic permittivity, and is half way between at 0.4 Å.", "At each structure's end our DFT code searched for a lower electronic state, with the net spin free. The atoms were held in that search, so it can miss a state that is lower only once they have moved. For the states that count it found none more than 0.03 eV lower.", "With r²SCAN, VASP also relaxed the states that are stable or nearly so in a larger supercell, of 96 atoms whose images lie 13.9 Å apart, and corrected them likewise. That changed their energies by −0.02 eV at 0 and +0.03 eV at −2. In that cell they and the perfect crystal were last relaxed with four k-points in place of one, which by itself changed their energies by up to 0.09 eV. DD-RSH-CAM wasn't run in that cell, and its energies at those charges are given the same changes. Any other charge takes the change of the nearest one that was repeated.", "As the Fermi level rises through the gap, the defect's charge goes from 0 to −2. (0/−2) lies 1.45 eV above the valence-band top and 0.44 eV below the conduction-band bottom. It takes more than one electron at once (negative U), and there the charge −1 lies 1.16 eV higher. No positive state was found to be stable in the gap (though the crossing (+1/0) lies only 0.49 eV inside the valence band).", "Counting from the valence-band top, the study from r²SCAN's energies, in HSE06's gap of 1.7 eV, has (0/−2) at 1.35 eV. That puts (0/−2) 0.32 eV below HSE06's conduction-band bottom.", "At a charge of −2, it has 1 Al at 1.83 Å and 3 Ga at 2.12 Å. At a charge of 0, it has 1 Al at 1.68 Å and 1 As at 1.72 Å.", "The defect's own relaxation in DD-RSH-CAM gained 0.04 eV at +2, 0.05 eV at +1, 0.05 eV at 0, 0.06 eV at −1 and 0.03 eV at −2."]}, "run_times": ["HSE06 single point, with a search for lower states, in our DFT code (48 atoms): 474 s on 8 vCPUs (Intel Xeon).", "HSE06 relaxation, with a search for lower states, in our DFT code, 6 runs (48 to 49 atoms): 140 to 1,653 s each on 8 vCPUs (AMD EPYC).", "HSE06 band edges of the host in our DFT code, 2 runs (8 atoms): 14 to 28 s each on 16 vCPUs (AMD EPYC, Intel Xeon).", "HSE06 relaxation of the host's own cell in our DFT code (8 atoms): 14 s on 8 vCPUs (AMD EPYC).", "DD-RSH-CAM single point, with a search for lower states, in our DFT code (48 atoms): 975 s on 8 vCPUs (Intel Xeon).", "DD-RSH-CAM relaxation, with a search for lower states, in our DFT code, 6 runs (48 to 49 atoms): 261 to 4,095 s each on 8 vCPUs (AMD EPYC, Intel Xeon).", "DD-RSH-CAM band edges of the host in our DFT code, 2 runs (8 atoms): 17 to 21 s each on 16 vCPUs (AMD EPYC).", "DD-RSH-CAM relaxation of the host's own cell in our DFT code (8 atoms): 29 s on 8 vCPUs (Intel Xeon).", "HSE06 single point of a reference in our DFT code (2 atoms): 10 s on 8 vCPUs (AMD EPYC).", "r²SCAN single point, with a search for lower states, in our DFT code, 3 runs (48 to 49 atoms): 122 to 186 s each on 8 vCPUs (Intel Xeon).", "r²SCAN single point of a reference in our DFT code (2 atoms): 9 s on 8 vCPUs (AMD EPYC)."]}